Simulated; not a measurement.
{"material": "amorphous SiO₂/largely crystalline HfO₂ with an oxide layer of Li, at 10.9×10¹⁴ cations/cm²", "family": "thinner and thicker dipole layers between amorphous silica and largely crystalline hafnia", "design": {"dopant": "Li", "codopant": null, "share": 50, "cations": 12}, "added_cations_1e14_per_cm2": {"Li": 10.88}, "method": "Learned potentials made this structure. NEP89 quenched the two films, and PET-MAD relaxed them, and then, with every mass set to 25 u, melted the middle of the stack at 5000 K, held it at 3200 K for 4.5 ps, cooled it to 1400 K in 9 ps and then to 100 K, and relaxed it. r²SCAN at 500 eV (PAW, Γ point, dipole correction) then relaxed it for up to 12 steps, towards 0.12 eV/Å. Atoms tagged 0 stayed where the potentials put them, and those tagged 2 moved as one body. The undoped stacks' and crystalline oxides' values were calculated beforehand in the DFT code, with the same PAW files. A threshold shift is the vacuum step of a blank, which is the same stack with a layer of HfO₂, less this stack's. The blank's layer has as many cations as this one. What HSE06 adds to the blank is taken from a blank with eight. No cell was tested for whether bonds still join the silica to the hafnia.", "check_against_measurements": "At this dose the method failed its check. With La, Al and Y, mean shifts from the blank were 0.37 V off, where predicting no shift gives 0.29, though the three came out in the measured order. From the stack with no layer, which wasn't the check's zero, they were 0.20 V off. The measured values were interpolated or scaled from other doses, and the other elements and quantities are unchecked at this one. No measured shift was compared for Li.", "limits": "There is no silicon channel, gate metal or fixed charge, and the layer was put at the interface by hand. The potentials have no explicit long-range electrostatics. PET-MAD's energies favour large dipoles more than r²SCAN's do, so it probably exaggerates differences between layers. The slab's free faces can set its gap. The melt's height is fixed by an assumed volume for each oxide, which the added thickness mostly repeats.", "note": "This is one small glass. Its step scatters from glass to glass by 0.6 to 1.2 V, depending on the layer, so only the mean of many is a prediction. A state's shares are as the DFT code divides it among the atoms, and another division would give other shares.", "zero_of_the_shifts": "The blank only adds HfO₂ to HfO₂, which should shift nothing, yet its vacuum step lies 0.41 ± 0.05 V from that of the stack with no layer, for an unknown cause. So the zero of these shifts is unsure by about that much, and those from the blank were mostly more negative than the measured ones.", "threshold_shift_of_all_cells_V": {"mean": -1.073, "standard_error": 0.085, "cells": 125, "mean_from_the_stack_with_no_layer": -0.671}, "r2SCAN": {"vacuum_step_hafnia_less_silica_eV": -1.621, "slab_gap_eV": 4.236, "highest_filled_state_shares": {"Si": 0.04, "O": 0.94, "Hf": 0.0, "Li": 0.03}, "lowest_empty_state_shares": {"Si": 0.0, "O": 0.4, "Hf": 0.6, "Li": 0.0}, "threshold_shift_V": 0.192, "largest_force_left_eV_per_angstrom": 0.045, "dopants": {"Li": {"effective_coordination_number": 2.87, "oxygen_bond_angstrom": 1.905, "share_of_its_oxygens_on_Si": 0.83, "share_of_its_oxygens_on_Hf": 0.39}}, "Si_O_Si_bridges": 38, "oxygens_on_one_Si": 19, "O_O_bonds": 0}, "structure_from_the_learned_potentials": {"cell_angstrom": [10.5, 10.5, 28.0], "elements": "Si Si O O O Si O Si Si O O Si O O Si O O O O O O Si O O Si Si Si Si O O O Si O O O O Si O Si O O O O O Si O O O Si O O Si O Si O O Si O O O Si O Si O O O O O Si O Si O O O O Hf O Hf O Hf O O Hf O Hf Hf O O Hf O O O Hf O Hf O Hf O O O Hf O Hf O Hf Hf O Hf O O O O O O O O O O O O Hf O O O O Hf Hf O O Hf O O O Hf Hf Hf O Hf O O Hf O O O Li Li Li Li O Li Li Li O Li O Li O Li O Li Li O", "tags": "011011000100011110110110101111011001110111111100100100111010000011000100212111112222122221121212211111221112212111212121221212121222212221112211111111111111111111", "positions_angstrom": [[5.265, 9.789, 6.368], [7.574, 5.72, 9.396], [1.762, 3.219, 15.19], [4.364, 3.748, 6.773], [8.544, 5.076, 10.533], [1.462, 4.572, 14.452], [2.082, 4.79, 7.423], [4.171, 7.804, 8.381], [0.012, 1.104, 7.095], [4.344, 9.908, 11.764], [4.382, 6.175, 8.1], [0.307, 8.926, 6.103], [2.952, 1.602, 7.578], [8.322, 9.421, 15.36], [9.206, 9.354, 11.277], [10.481, 4.906, 14.035], [6.79, 6.896, 10.208], [5.263, 8.869, 7.745], [2.62, 5.595, 14.271], [9.184, 0.465, 11.23], [6.665, 4.502, 8.893], [4.111, 8.29, 11.544], [1.826, 2.948, 9.296], [0.81, 10.486, 6.206], [9.487, 0.154, 15.476], [8.231, 9.89, 6.34], [0.863, 9.556, 13.49], [7.009, 7.442, 11.717], [0.473, 5.486, 11.335], [3.699, 1.831, 12.535], [0.596, 0.721, 8.593], [6.582, 4.436, 15.372], [2.794, 7.715, 12.166], [3.448, 6.298, 5.732], [4.139, 8.991, 5.442], [7.66, 8.975, 11.731], [3.143, 0.556, 11.793], [7.559, 2.224, 10.129], [2.056, 1.378, 8.911], [1.913, 10.386, 12.609], [9.429, 8.455, 9.912], [10.408, 0.19, 14.182], [5.478, 7.708, 12.256], [8.095, 2.527, 12.754], [10.083, 4.493, 10.495], [5.729, 8.539, 15.238], [1.498, 8.148, 5.312], [10.365, 4.466, 8.9], [8.663, 2.041, 11.331], [6.758, 9.815, 5.681], [2.825, 8.132, 7.523], [6.258, 3.185, 9.798], [8.307, 6.558, 8.192], [2.994, 7.885, 5.915], [4.07, 8.027, 9.945], [2.723, 0.676, 10.198], [6.666, 9.852, 15.293], [8.932, 0.849, 6.732], [10.34, 8.805, 12.369], [9.318, 9.075, 5.414], [3.603, 5.219, 6.993], [0.397, 2.699, 6.984], [4.455, 2.186, 7.379], [5.073, 0.924, 6.542], [5.644, 3.736, 11.153], [9.992, 2.956, 11.041], [5.297, 2.321, 8.778], [10.45, 8.149, 7.522], [1.056, 3.74, 8.093], [7.794, 6.533, 12.742], [9.045, 8.014, 8.351], [8.076, 9.159, 7.773], [1.751, 5.52, 22.628], [10.286, 9.983, 16.791], [8.747, 5.52, 22.625], [8.819, 8.39, 17.44], [6.511, 10.248, 16.898], [3.478, 5.846, 18.544], [10.41, 7.288, 16.862], [6.981, 0.774, 18.643], [8.74, 2.71, 22.684], [1.746, 0.269, 22.634], [10.498, 1.561, 22.262], [0.002, 0.308, 20.679], [5.129, 3.154, 17.437], [8.754, 9.399, 21.165], [8.752, 0.271, 22.636], [10.497, 3.034, 20.876], [3.499, 6.809, 22.26], [5.711, 3.036, 15.349], [5.229, 9.644, 19.01], [5.248, 7.959, 22.688], [6.961, 5.91, 18.605], [5.244, 0.269, 22.621], [1.825, 8.398, 16.981], [7.007, 0.302, 20.678], [1.75, 4.147, 21.157], [8.669, 4.438, 18.843], [1.75, 4.443, 18.993], [1.83, 1.7, 18.894], [8.946, 3.066, 17.21], [3.512, 7.204, 16.77], [8.744, 4.145, 21.159], [6.985, 5.556, 20.678], [0.033, 5.823, 18.538], [3.493, 0.527, 18.547], [6.305, 0.406, 14.175], [5.242, 4.149, 21.161], [1.751, 2.712, 22.685], [8.825, 6.938, 18.87], [1.749, 7.962, 22.686], [8.697, 1.523, 15.648], [1.618, 9.601, 18.794], [5.88, 5.402, 14.348], [7.003, 8.28, 20.876], [8.7, 9.677, 18.956], [5.244, 5.517, 22.639], [6.317, 4.961, 16.917], [3.487, 0.3, 20.673], [8.874, 1.664, 18.808], [5.25, 9.391, 21.157], [5.242, 2.71, 22.685], [1.756, 6.981, 18.552], [3.5, 8.276, 20.868], [7.064, 7.515, 17.215], [3.494, 1.56, 22.254], [1.852, 3.158, 17.292], [3.496, 3.024, 20.86], [5.16, 1.68, 18.916], [6.998, 6.809, 22.262], [0.002, 8.28, 20.866], [0.003, 5.557, 20.673], [6.992, 3.03, 20.866], [0.11, 0.628, 18.6], [0.002, 6.813, 22.256], [1.751, 9.398, 21.159], [3.503, 5.553, 20.676], [5.146, 8.447, 17.292], [3.456, 9.697, 16.996], [3.51, 4.523, 17.036], [6.994, 1.563, 22.256], [8.754, 7.96, 22.688], [3.51, 1.945, 17.018], [5.224, 4.44, 19.077], [6.898, 4.507, 12.396], [9.33, 3.319, 13.961], [4.657, 1.797, 14.22], [4.096, 5.555, 15.373], [0.052, 4.552, 16.976], [1.434, 6.984, 11.209], [9.671, 6.056, 12.656], [4.028, 3.454, 11.822], [8.202, 4.172, 15.424], [6.149, 10.269, 12.419], [0.189, 2.018, 17.097], [6.267, 7.114, 14.082], [1.456, 8.651, 14.722], [7.289, 1.958, 14.367], [7.021, 2.468, 17.518], [9.657, 5.546, 15.563], [2.577, 7.358, 13.906], [5.17, 6.975, 18.763]]}, "structure_after_r2SCAN": {"cell_angstrom": [10.5, 10.5, 28.0], "elements": "Si Si O O O Si O Si Si O O Si O O Si O O O O O O Si O O Si Si Si Si O O O Si O O O O Si O Si O O O O O Si O O O Si O O Si O Si O O Si O O O Si O Si O O O O O Si O Si O O O O Hf O Hf O Hf O O Hf O Hf Hf O O Hf O O O Hf O Hf O Hf O O O Hf O Hf O Hf Hf O Hf O O O O O O O O O O O O Hf O O O O Hf Hf O O Hf O O O Hf Hf Hf O Hf O O Hf O O O Li Li Li Li O Li Li Li O Li O Li O Li O Li Li O", "tags": "011011000100011110110110101111011001110111111100100100111010000011000100212111112222122221121212211111221112212111212121221212121222212221112211111111111111111111", "positions_angstrom": [[5.265, 9.789, 6.368], [7.558, 5.736, 9.387], [1.036, 3.06, 14.957], [4.364, 3.748, 6.773], [8.556, 5.156, 10.541], [0.846, 4.422, 14.184], [2.082, 4.79, 7.423], [4.171, 7.804, 8.381], [0.012, 1.104, 7.095], [4.062, 9.882, 11.83], [4.382, 6.175, 8.1], [0.307, 8.926, 6.103], [2.952, 1.602, 7.578], [7.668, 9.129, 15.121], [9.068, 9.285, 11.2], [9.847, 4.784, 13.865], [6.691, 6.876, 10.17], [5.263, 8.869, 7.745], [2.03, 5.42, 14.09], [9.163, 0.367, 11.015], [6.665, 4.502, 8.893], [3.896, 8.28, 11.529], [1.826, 2.946, 9.299], [0.81, 10.486, 6.206], [8.841, -0.149, 15.3], [8.231, 9.89, 6.34], [0.514, 9.459, 13.461], [6.817, 7.466, 11.672], [0.461, 5.332, 11.405], [3.354, 1.825, 12.512], [0.596, 0.721, 8.593], [5.92, 4.171, 15.161], [2.603, 7.649, 12.139], [3.448, 6.298, 5.732], [4.139, 8.991, 5.442], [7.503, 8.976, 11.637], [2.846, 0.506, 11.826], [7.504, 2.202, 10.058], [2.056, 1.378, 8.911], [1.602, 10.35, 12.671], [9.38, 8.346, 9.909], [9.898, -0.032, 14.108], [5.288, 7.715, 12.184], [7.916, 2.076, 12.689], [10.043, 4.429, 10.495], [5.034, 8.319, 15.037], [1.498, 8.148, 5.312], [10.365, 4.466, 8.9], [8.571, 1.898, 11.251], [6.758, 9.815, 5.681], [2.825, 8.132, 7.523], [6.227, 3.193, 9.791], [8.307, 6.558, 8.192], [2.994, 7.885, 5.915], [3.974, 8.066, 9.928], [2.586, 0.606, 10.209], [6.02, 9.6, 15.106], [8.932, 0.849, 6.732], [10.133, 8.664, 12.295], [9.318, 9.075, 5.414], [3.603, 5.219, 6.993], [0.397, 2.699, 6.984], [4.455, 2.186, 7.379], [5.073, 0.924, 6.542], [5.549, 3.703, 11.133], [9.848, 2.907, 11.052], [5.297, 2.321, 8.778], [10.45, 8.149, 7.522], [1.056, 3.74, 8.093], [7.477, 6.513, 12.744], [9.045, 8.014, 8.351], [8.076, 9.159, 7.773], [1.001, 5.214, 22.414], [9.587, 9.66, 16.626], [7.996, 5.214, 22.411], [8.104, 8.089, 17.249], [5.861, 9.942, 16.719], [2.768, 5.561, 18.344], [9.703, 6.99, 16.662], [6.267, 0.496, 18.444], [7.99, 2.405, 22.47], [0.995, -0.036, 22.42], [9.747, 1.256, 22.048], [-0.749, 0.002, 20.465], [4.408, 2.873, 17.219], [8.003, 9.093, 20.951], [8.001, -0.035, 22.422], [9.747, 2.728, 20.662], [2.748, 6.504, 22.046], [4.985, 2.831, 15.15], [4.515, 9.366, 18.804], [4.498, 7.654, 22.474], [6.24, 5.623, 18.395], [4.494, -0.037, 22.407], [1.135, 8.117, 16.819], [6.256, -0.003, 20.464], [0.999, 3.841, 20.943], [7.911, 4.146, 18.643], [1.015, 4.145, 18.778], [1.111, 1.421, 18.688], [8.236, 2.76, 17.02], [2.824, 6.918, 16.582], [7.994, 3.839, 20.945], [6.234, 5.25, 20.464], [-0.683, 5.534, 18.332], [2.776, 0.261, 18.345], [5.721, 0.221, 14.04], [4.491, 3.844, 20.947], [1.001, 2.406, 22.471], [8.103, 6.65, 18.672], [0.998, 7.656, 22.472], [8.005, 1.179, 15.526], [0.895, 9.312, 18.618], [5.378, 5.162, 14.056], [6.253, 7.974, 20.662], [7.958, 9.38, 18.758], [4.494, 5.212, 22.425], [5.58, 4.716, 16.68], [2.736, -0.005, 20.459], [8.164, 1.377, 18.616], [4.499, 9.085, 20.943], [4.491, 2.404, 22.471], [1.042, 6.681, 18.365], [2.749, 7.97, 20.654], [6.355, 7.213, 16.992], [2.743, 1.254, 22.04], [1.128, 2.884, 17.055], [2.745, 2.718, 20.646], [4.436, 1.404, 18.704], [6.248, 6.503, 22.048], [-0.749, 7.974, 20.652], [-0.747, 5.251, 20.459], [6.241, 2.724, 20.652], [-0.599, 0.345, 18.401], [-0.749, 6.508, 22.042], [1.0, 9.092, 20.945], [2.753, 5.247, 20.462], [4.447, 8.167, 17.094], [2.756, 9.414, 16.83], [2.788, 4.248, 16.834], [6.244, 1.258, 22.042], [8.003, 7.654, 22.474], [2.788, 1.665, 16.793], [4.497, 4.156, 18.858], [6.384, 4.795, 12.42], [8.872, 3.114, 13.876], [4.146, 1.493, 14.162], [3.43, 5.264, 15.258], [-0.696, 4.253, 16.798], [1.209, 6.944, 11.23], [9.299, 5.956, 12.476], [3.918, 3.405, 11.847], [7.524, 3.841, 15.237], [5.92, 10.362, 12.223], [-0.508, 1.715, 16.88], [5.773, 6.925, 13.951], [1.022, 8.482, 14.66], [6.814, 1.723, 14.152], [6.298, 2.182, 17.311], [8.964, 5.322, 15.382], [2.253, 7.221, 13.86], [4.461, 6.697, 18.57]]}, "run_times": ["melt and quench of 2 cells with the learned potential PET-MAD, 64 runs (162 atoms): 2,382 to 5,534 s each on 4 vCPUs (AMD EPYC, Intel Xeon).", "r²SCAN relaxation, 125 runs (162 atoms): 84 to 815 s each on 16 vCPUs (AMD EPYC, Intel Xeon).", "HSE06 single point, 4 runs (162 atoms): 413 to 590 s each on 16 vCPUs (AMD EPYC)."]}